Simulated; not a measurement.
{"formula": "C10H12ClNO2", "space_group": "P-1", "property": "band gap", "method": {"name": "HSE06, without phonons or spin–orbit coupling, but for the values that name the coupling", "program": "dft", "known_error": "In our tests on crystals of molecules or rare-gas atoms, HSE06's gap was 2 to 4.6 eV narrower than our G₀W₀'s and 3.8 narrower than one measured band gap, though 0.3 above one edge of absorption."}, "notes": ["Coordinates of k are in the reciprocal axes of the conventional cell."], "structure": {"cell": {"a": 5.216, "b": 7.132, "c": 13.831, "alpha": 78.28, "beta": 89.35, "gamma": 74.32}, "sites": [["C", "2i", 0.0183, 0.4764, 0.1803], ["C", "2i", 0.0188, 0.6309, 0.6432], ["C", "2i", 0.016, 0.9599, 0.8751], ["C", "2i", 0.0425, 0.7637, 0.4654], ["C", "2i", 0.1298, 0.3662, 0.2714], ["C", "2i", 0.1432, 0.0971, 0.6172], ["C", "2i", 0.1885, 0.954, 0.7876], ["C", "2i", 0.2459, 0.4092, 0.827], ["C", "2i", 0.2831, 0.5108, 0.6522], ["C", "2i", 0.3959, 0.4004, 0.7438], ["H", "2i", 0.0396, 0.8925, 0.1075], ["H", "2i", 0.1243, 0.6216, 0.4425], ["H", "2i", 0.1344, 0.4719, 0.1149], ["H", "2i", 0.1649, 0.0809, 0.1389], ["H", "2i", 0.1237, 0.8535, 0.9394], ["H", "2i", 0.2123, 0.8252, 0.4727], ["H", "2i", 0.282, 0.1614, 0.4459], ["H", "2i", 0.2532, 0.8058, 0.771], ["H", "2i", 0.3338, 0.274, 0.2782], ["H", "2i", 0.3632, 1.0067, 0.7967], ["H", "2i", 0.4035, 0.5048, 0.5879], ["H", "2i", 0.3992, 0.6901, 0.2501], ["O", "2i", 0.0272, 0.0875, 0.7029], ["O", "2i", 0.3698, 0.0039, 0.6059], ["N", "2i", 0.1007, 0.2595, 0.4459], ["Cl", "2i", 0.389, 0.2756, 0.9426]], "relaxed_in": "r²SCAN+rVV10", "starting_structure": "a measured one from the Crystallography Open Database"}, "values": {"band_gap_eV": 4.15, "gap_type": "direct", "valence_top_at": "zone-boundary point k = (0.5, 0, 0)", "conduction_bottom_at": "zone-boundary point k = (0.5, 0, 0)", "least_direct_gap_eV": 4.15, "band_gap_with_spin_orbit_eV": 4.15}, "ground_state": {"method": "r²SCAN+rVV10", "program": "dft", "energy_above_hull_meV_per_atom": 218, "band_gap_eV": 3.32, "magnetic_order": "none"}, "notes_on_the_results": {"notes": ["The conduction bands are as low at the zone-boundary point k = (0, 0.5, 0), to within 0.01 eV.", "Spin–orbit coupling doesn't change the gap in r²SCAN on this structure, and so is taken not to change HSE06's.", "The remaining notes are on the crystal's structure and ground state.", "Its volume ends 9% smaller than in the measured structure from which it began. The calculation leaves out thermal and zero-point expansion."]}, "run_times": {"this_property": ["HSE06 single point with band energies (52 atoms, 16 k-points, bands at 5 k-points): 22 s on 16 vCPUs (AMD EPYC).", "r²SCAN single point, 2 runs (52 atoms): 11 s (24 k-points) and 23 s (100 k-points) on 16 vCPUs.", "r²SCAN single point with band energies, 3 runs (52 atoms, 24 k-points): from 9 s (bands at 15 k-points) to 18 s (bands at 83 k-points) on 16 vCPUs (AMD EPYC), summing to 40 s.", "r²SCAN+SOC single point with band energies (52 atoms, 24 k-points, with a search for the band edges over many further k-points): 19 s on 16 vCPUs (AMD EPYC).", "Together these used 31 vCPU-minutes.", "Of these, the runs added for a study of the band edges with spin–orbit coupling (methods run: r²SCAN, r²SCAN+SOC) used 25 vCPU-minutes.", "A calculation may also rest on runs that weren't added for it."]}}